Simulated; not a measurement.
{"formula": "LaYAl", "space_group": "P-6m2", "property": "plasma frequency and Fermi velocity", "method": {"name": "r²SCAN", "program": "The DFT code and BoltzTraP2 26.3.1", "known_error": "In our tests on 28 metals, its plasma frequencies missed the measured ones by 13% in the median and were mostly too high, most of all in the magnets Fe and FeSn, at 1.7 and 2.6 times the measured."}, "notes": ["BoltzTraP2 interpolated the bands from 366 irreducible k-points. The sums over the Fermi surface are at 300 K, without spin–orbit coupling. The plasma frequency is Drude's, unscreened. All electrons are taken to have one mean free path λ, which isn't calculated. Correlations that make electrons heavier are left out.", "These are the figures of the magnetic order that is given, and can change much with that order."], "caution": "The crystal's structure or ground state is in some doubt; see the notes after the results.", "values": {"plasma_frequency_eV": 2.07, "rms_fermi_velocity_1e5_m_per_s": 2.26, "resistivity_times_mean_free_path_1e-16_ohm_m2": 28.6, "lowest_plasma_frequency_eV": 1.63, "highest_plasma_frequency_eV": 2.25, "resistivity_times_mean_free_path_along_best_axis_1e-16_ohm_m2": 25.3, "resistivity_times_mean_free_path_along_worst_axis_1e-16_ohm_m2": 38.9}, "structure": {"cell": {"a": 5.418, "c": 6.776}, "sites": [["La", "2g", 0, 0, 0.2351], ["Y", "1c", "1/3", "2/3", 0], ["Y", "1f", "2/3", "1/3", 0.5], ["Al", "1d", "1/3", "2/3", 0.5], ["Al", "1e", "2/3", "1/3", 0]], "relaxed_in": "r²SCAN", "starting_structure": "a calculated one from the Alexandria database"}, "ground_state": {"method": "r²SCAN", "program": "dft", "energy_above_hull_meV_per_atom": 63, "magnetic_order": "antiferromagnetic"}, "notes_on_the_results": {"notes": ["The plasma frequency is 2.25 eV in the ab plane and 1.63 along c, with a root mean square of 2.07. On their own k-mesh, these sums have 0.92 states per eV and atom at the Fermi level.", "The resistivity times λ is 25.3 × 10⁻¹⁶ Ω m² in the ab plane and 38.9 along c, with a harmonic mean of 28.6.", "The remaining notes are on the crystal's structure and ground state.", "The crystal's relaxation began in space group P6_3/mmc with 6 atoms in the primitive cell, and didn't keep that symmetry.", "Only some starts reach its moments, and DFT often gives such a metal moments that the real one lacks, so this one's may not be real."]}, "run_times": {"this_property": ["r²SCAN single point with band energies, 7 runs (12 atoms, 324 k-points, spin-polarised): from 18 s (bands at 36 k-points) to 93 s (bands at 320 k-points) on 16 vCPUs (AMD EPYC), summing to 7.0 min.", "BoltzTraP2, band interpolation and Boltzmann transport, 4 runs (12 atoms, 22 bands): from 4 s (36 irreducible k-points) to 5 s (366 irreducible k-points) on 4 vCPUs (AMD EPYC), summing to 18 s.", "Together these used 1.9 vCPU-hours."]}}